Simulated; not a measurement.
{"subject": "Diffusion of one Co adatom on Al(111) with Mo in a quarter of its top layer", "series": ["Adatoms on Al(111) with Mo in a quarter of its top layer, in which the adatom changes", "Co adatoms on Al(111), with a solute in a quarter of its top layer, in which the solute changes"], "substrate": "The cell has Al₆₀Mo₄ and one adatom, in 11.35 × 11.35 Å at 60°, and is 22.5 Å high. It was cut from the fcc crystal (a = 4.014 Å in PBEsol), with close-packed rows along x, and its lowest 32 atoms are held. The added element's arrangement is a chosen model, p(2×2), and wasn't compared with others, such as mixed, clustered or misfitted ones. The clean slab was relaxed in each semilocal method, also from one random shake, which found nothing lower by over 0.02 eV. No other reconstruction was tried, whatever the real face does.", "method": {"PBEsol": "Plane-wave PAW in the DFT code, with a cutoff of 420 eV (the middle of a smooth one), 3 × 3 k-points centred on Γ, Gaussian smearing of 0.15 eV extrapolated to zero, and a dipole correction. Spin is collinear, with a free moment. Each site and saddle is converged to 0.03 eV/Å on DFT's own forces, and each saddle's DFT curvature along its path is negative or nearly zero, unless a doubt says otherwise. Forces had an SCF tolerance of 1e-6 eV an atom, which is looser than the default. Each energy had the default, and the program's search for lower electronic states. In a magnetic slab that search keeps the order of the slab's moments.", "r²SCAN+rVV10": "Converged in the same way at its own lattice constant (-0.6%), with a cutoff of 510 eV. Its points began at PBEsol's, and it had no search of its own for other sites or paths.", "RPBE": "Converged in the same way at its own lattice constant (+1.3%), with a cutoff of 420 eV. Its points began at PBEsol's, and it had no search of its own for other sites or paths.", "search": "The learned potential PET-OMat-S v1.0.0, corrected to this case's 21 PBEsol points, proposed the structures. From 9 unlike places it found 3 sites and traced 3 paths between sites, and 1 exchange with one surface atom, of which DFT followed the lowest if it came within about 0.6 eV of the hops. Every energy here is DFT's, but which sites a saddle joins, and the stability of each point in other directions, rest on that corrected potential.", "left_out": "The energies have no zero-point or thermal part, and no spin–orbit coupling. The cell is neutral, and the surface has no defects but those named."}, "known_errors": ["No measurement on a strained, capped, alloyed or partly covered metal was compared. Against 87 measured barriers on flat faces, mostly of metals, r²SCAN+rVV10's median error is 26% (0.08 eV), more often too high than too low, which misses our mark of 20%. Between cases that share an adatom or a substrate and differ by over 0.1 eV, it has the right order in 169 of 186 pairs, with a mean error of 47% of the mean difference. The measurements have errors too, and those of different laboratories sometimes differ severalfold. On the 67 that all three have, the median errors are 25% in r²SCAN+rVV10, 26% in PBEsol and 19% in RPBE.", "Against 26 measured adsorption energies of metal atoms, nearly all on metals, r²SCAN+rVV10's median error is 26% (0.53 eV; always guessing the measured median gives 15%), and it binds too strongly in 21. That misses our mark of 10%.", "A harder search from other starts, begun on another potential, was made for 24 random cases of this sort. It changed none of 31 barriers by over 0.03 eV, and 2 more had a value in only one of the searches. Rearranged structures are only met by chance, and it met one over 0.1 eV below the usual search's lowest in 1 of those cases. In one its lowest site was 1.6 eV (20%) higher.", "In 15 random cases on flat metals, two more layers with a finer k-mesh and more vacuum changed barriers by a mean of 0.01 eV (2% of their mean size) and at most 0.03 eV, and adsorption energies by a mean of 0.04 eV (1% or less of their mean size) and at most 0.14 eV. In 1 case the larger cell gave no barrier. In one more the two cells' lowest sites were unlike structures, 2.8 eV apart.", "In 11 random cases on flat metals, a wider cell changed barriers by a mean of 0.01 eV (3% of their mean size) and at most 0.07 eV, and adsorption energies by a mean of 0.04 eV (1% of their mean size) and at most 0.11 eV. In one more the two cells' lowest sites were unlike structures, 1.1 eV apart."], "meanings": "An adsorption energy is from the clean slab and the free atom, and is negative where the atom binds. A barrier for hopping is the highest saddle on the lowest route that was found from the adatom's lowest site to a copy of it, less that site's energy. A structure counts as rearranged, and not as a site, if an atom of the slab has left its place, or if the adatom lies over 2 Å below where it would touch the slab from above (by covalent radii). In an exchange the adatom takes a surface atom's place, and that atom becomes the adatom. Its barrier also counts from the lowest site.", "doubts": ["Some of these results are doubtful; see the notes after them."], "energies_eV": {"barrier for hopping, in the easiest direction": {"PBEsol": 1.322, "r²SCAN+rVV10": 0.44, "RPBE": 0.962}, "barrier for exchange with a surface atom": {"PBEsol": 0.218, "r²SCAN+rVV10": 0.36, "RPBE": 0.263}, "adsorption energy": {"PBEsol": -4.97, "r²SCAN+rVV10": -3.388, "RPBE": -3.581}, "adsorption energy in the rearranged structure": {"PBEsol": -5.817}}, "agreement_between_methods": ["The barrier for hopping spans 0.882 eV among these 3 methods, or 97% of their mean size.", "The adsorption energy spans 1.582 eV among these 3 methods, or 40% of their mean size.", "Of the easiest hop and exchange, exchange is lower in PBEsol, r²SCAN+rVV10 and RPBE.", "They agree on the sign of each energy that more than one of them gives."], "rates_per_second": {"about": "At 25, 100, 250 and 400 °C, for crossing one copy of that saddle from the site that its barrier counts from, by transition-state theory with no tunnelling or recrossing. Every method takes PBEsol's prefactors, which treat the adatom alone, on a held slab, as a quantum harmonic oscillator. The prefactors haven't been checked against measurements, and an error of 0.1 eV in a barrier changes a rate 49-fold at 25 °C and 5.6-fold at 400 °C.", "hopping, in the easiest direction": {"prefactor": "6.5e12, 6.4e12, 6.3e12, 6.2e12 (from vibrations of 4.7, 5.2 and 7.6 THz at the site, and 5.2 and 5.7 THz across the saddle)", "PBEsol": "2.9e-10, 8.9e-6, 1.2e0, 7.9e2", "r²SCAN+rVV10": "2.4e5, 7.3e6, 3.6e8, 3.2e9", "RPBE": "3.5e-4, 6.5e-1, 3.4e3, 3.9e5", "fastest_over_slowest": "8.1e14, 8.2e11, 3.1e8, 4.0e6"}, "exchange with a surface atom": {"prefactor": "6.5e12, 6.4e12, 6.3e12, 6.2e12 (assumed to be that for hopping in the easiest direction, so these rates may be tenfold off or more)", "PBEsol": "1.3e9, 7.2e9, 5.0e10, 1.5e11", "r²SCAN+rVV10": "5.3e6, 8.7e7, 2.1e9, 1.3e10", "RPBE": "2.3e8, 1.8e9, 1.8e10, 6.7e10", "fastest_over_slowest": "2.5e2, 83, 23, 12"}}, "routes_in_PBEsol": {"barrier for hopping, in the easiest direction": "Routes of this height span the whole plane. On the corrected potential one of them has 2 moves, of 3.9 and 1.8 Å, and advances by (-5.7, 0.0) Å.", "barrier for exchange with a surface atom": "On the corrected potential the Al atom that is pushed out ends 2.9 Å from where the adatom was."}, "sites_and_saddles_in_PBEsol": {"lowest site": {"nearest_neighbours_A": "1 Mo at 2.24, 2 Al at 2.29", "height_over_the_clean_slab's_outermost_atom_A": 0.54, "most_displaced_atom_of_the_slab": "Mo, by 0.97 Å, with its neighbours 1 Co at 2.24, 2 Al at 2.51, 2 Al at 2.53 Å", "adatom's_Bader_charge_e": -1.77, "adatom's_Hirshfeld_moment_muB": 0.0, "change_in_the_work_function_eV": 0.11, "atoms_around_the_adatom_A": "Co 0.00 0.00 0.00; Mo 0.00 -1.96 -1.09; Al 1.54 1.68 -0.28; Al -1.54 1.68 -0.28; Al 0.00 0.46 -2.41; Al 2.58 -1.05 -0.53; Al -2.58 -1.05 -0.53; Al 1.57 -1.83 -3.05; Al -1.57 -1.83 -3.05; Al 0.00 3.97 -0.60; Al 2.82 0.64 -2.92; Al -2.82 0.64 -2.92; Al -1.52 -3.83 -0.31; Al 1.52 -3.83 -0.31"}, "saddle of the hop": {"energy_over_the_lowest_site_eV": 1.322, "place": "0.4 Å from a bridge", "nearest_neighbours_A": "2 Al at 2.25, 1 Al at 2.39", "height_over_the_clean_slab's_outermost_atom_A": 1.5, "most_displaced_atom_of_the_slab": "Al, by 0.21 Å", "adatom's_Bader_charge_e": -1.41, "adatom's_Hirshfeld_moment_muB": 1.19, "cell's_moment_muB": 1.39, "change_in_the_work_function_eV": -0.09, "adatom's_rough_share_of_the_motion_along_the_path": 0.71, "atoms_around_the_adatom_A": "Co 0.00 0.00 0.00; Al 1.56 -0.38 -1.58; Al -1.56 -0.38 -1.58; Al 0.00 1.99 -1.32; Mo 0.00 -2.83 -1.77; Al 0.00 -1.18 -3.84; Mo 2.91 2.13 -1.82; Mo -2.91 2.14 -1.82"}, "saddle of the exchange": {"energy_over_the_lowest_site_eV": 0.218, "nearest_neighbours_A": "1 Mo at 2.20, 1 Al at 2.24", "height_over_the_clean_slab's_outermost_atom_A": 0.15, "most_displaced_atom_of_the_slab": "Mo, by 0.95 Å, with its neighbours 1 Co at 2.20, 1 Al at 2.51, 1 Al at 2.52, 1 Al at 2.53, 1 Al at 2.56 Å", "adatom's_Bader_charge_e": -1.97, "adatom's_Hirshfeld_moment_muB": 0.0, "change_in_the_work_function_eV": 0.12, "adatom's_rough_share_of_the_motion_along_the_path": 0.56, "atoms_around_the_adatom_A": "Co 0.00 0.00 0.00; Mo 1.52 1.44 -0.66; Al -0.90 -2.02 0.39; Al -2.18 0.82 0.04; Al -0.56 0.14 -2.27; Al 2.10 -1.41 -0.10; Al -0.53 3.30 -0.24; Al 2.25 0.01 -2.62; Al 0.73 -2.35 -2.47; Al 0.66 2.68 -2.67; Al -3.55 -1.61 -0.23; Al -2.05 -2.36 -2.47; Al 3.94 0.96 0.06; Al 0.87 -4.05 -0.13; Al -2.10 2.53 -2.54"}, "end of the exchange": {"nearest_neighbours_A": "1 Al at 2.31, 1 Al at 2.39, 1 Al at 2.40, 1 Al at 2.45, 1 Mo at 2.58, 1 Al at 2.58, 1 Al at 2.71, 1 Al at 2.72", "height_over_the_clean_slab's_outermost_atom_A": -0.56, "most_displaced_atom_of_the_slab": "Al, by 1.60 Å, with its neighbours 1 Co at 2.31, 1 Mo at 2.58 Å", "place": "in the place of the atom that it pushed out", "adatom's_Bader_charge_e": -2.28, "adatom's_Hirshfeld_moment_muB": 0.0, "change_in_the_work_function_eV": 0.01, "atoms_around_the_adatom_A": "Co 0.00 0.00 0.00; Al -1.02 -0.90 1.86; Al 1.06 -1.04 -1.87; Al -0.38 1.48 -1.84; Al 2.38 -0.23 0.55; Mo 1.14 2.31 0.22; Al -1.72 -0.98 -1.66; Al -1.71 2.03 0.56; Al 0.91 -2.51 0.49; Mo -1.91 -2.75 0.30; Al -3.32 -0.26 0.55; Al 2.48 1.42 -1.83; Al -3.23 1.41 -1.80; Al -0.42 -3.51 -1.79"}, "other site 1": {"energy_over_the_lowest_site_eV": 1.306, "place": "an fcc hollow (above no atom of the second layer)", "nearest_neighbours_A": "3 Al at 2.29", "height_over_the_clean_slab's_outermost_atom_A": 1.57, "most_displaced_atom_of_the_slab": "Mo, by 0.07 Å", "adatom's_Bader_charge_e": -1.43, "adatom's_Hirshfeld_moment_muB": 1.17, "cell's_moment_muB": 1.33, "change_in_the_work_function_eV": -0.1, "atoms_around_the_adatom_A": "Co 0.00 0.00 0.00; Al 1.46 -0.85 -1.54; Al -0.01 1.69 -1.54; Al -1.48 -0.85 -1.54; Mo 2.89 1.67 -1.88; Mo -0.01 -3.35 -1.88; Mo -2.91 1.67 -1.88"}}, "clean_surface": {"work_function_eV": {"PBEsol": 4.23, "r²SCAN+rVV10": 4.25, "RPBE": 4.04}, "top_layer's_d_band_centre_from_the_Fermi_level_eV": {"PBEsol": {"Mo": -0.06}}, "largest_Hirshfeld_moment_of_an_atom_muB": {"PBEsol": 0.0, "r²SCAN+rVV10": 0.5, "RPBE": 0.0}}, "free_atom": {"moment_muB": {"PBEsol": 3.0, "r²SCAN+rVV10": 3.0, "RPBE": 3.0}}, "notes_on_the_results": {"doubts": ["The search met a structure in which the atom has gone beneath the surface, or displaced or reacted with its atoms, and which is 0.85 eV lower in PBEsol. So any barriers are those of a metastable adatom. In PBEsol that structure is the exchange's end.", "At the lowest site one of the slab's atoms has moved by 1.0 Å, so the adatom is partly embedded or the surface has buckled under it.", "The methods give the adatom unlike spins at its lowest site, with 0.0 μB in PBEsol, 1.3 μB in r²SCAN+rVV10 and 0.0 μB in RPBE.", "The clean slab is magnetic in r²SCAN+rVV10 (up to 0.50 μB on an atom), but not in PBEsol and RPBE. That magnetism may be an error of the functional, which its values then carry."]}, "run_times": ["r²SCAN+rVV10 relaxation of a bulk metal in the DFT code (1 atoms): 7 s on 8 vCPUs (AMD EPYC).", "r²SCAN+rVV10 relaxation of a clean slab (64 atoms): 307 s on 16 vCPUs (AMD EPYC).", "PBEsol relaxation of a bulk metal in the DFT code (1 atoms): 5 s on 8 vCPUs (AMD EPYC).", "PBEsol relaxation of a clean slab, 2 runs (64 atoms): 10 to 16 s each on one H100.", "search for sites and paths on the learned potential PET-OMat-S v1.0.0 (65 atoms): 247 s on 8 vCPUs (AMD EPYC).", "PBEsol single points that steer the search in the DFT code, 5 runs (65 atoms): 12 to 15 s each on one H100.", "search for sites and paths on the learned potential PET-OMat-S v1.0.0, corrected to the DFT points so far, 2 runs (65 atoms): 176 to 181 s each on 8 vCPUs (AMD EPYC).", "PBEsol points that settle a minimum, and its search for lower states, in the DFT code, 3 runs (65 atoms): 24 to 30 s each on one H100.", "PBEsol points that settle a saddle, and its search for lower states, in the DFT code, 2 runs (65 atoms): 23 to 28 s each on one H100.", "PBEsol single point of a clean slab, with the search for lower states, in the DFT code (64 atoms): 19 s on one H100.", "PBEsol states of a free atom in the DFT code (1 atoms): 26 s on 8 vCPUs (AMD EPYC).", "PBEsol single points for the adatom's vibrations in the DFT code, 2 runs (65 atoms): 22 to 23 s each on one H100.", "r²SCAN+rVV10 single point of a clean slab, with the search for lower states, in the DFT code (64 atoms): 43 s on one H100.", "r²SCAN+rVV10 states of a free atom in the DFT code (1 atoms): 152 s on 8 vCPUs (AMD EPYC).", "r²SCAN+rVV10 points that settle a minimum, and its search for lower states, in the DFT code (65 atoms): 64 s on one H100.", "r²SCAN+rVV10 points that settle a saddle, and its search for lower states, in the DFT code, 2 runs (65 atoms): 60 to 70 s each on one H100.", "RPBE relaxation of a bulk metal in the DFT code (1 atoms): 6 s on 8 vCPUs (AMD EPYC).", "RPBE relaxation of a clean slab, 2 runs (64 atoms): 21 to 25 s each on one H100.", "RPBE single point of a clean slab, with the search for lower states, in the DFT code (64 atoms): 15 s on one H100.", "RPBE states of a free atom in the DFT code (1 atoms): 30 s on 8 vCPUs (AMD EPYC).", "RPBE points that settle a minimum, and its search for lower states, in the DFT code (65 atoms): 36 s on one H100.", "RPBE points that settle a saddle, and its search for lower states, in the DFT code, 2 runs (65 atoms): 29 to 31 s each on one H100."]}